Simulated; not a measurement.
{"formula": "Na2PaTiS4", "space_group": "P2/m", "property": "Bader charges", "method": {"name": "r²SCAN, with Bader's analysis of the density", "program": "our DFT code", "known_error": "In our tests on over 100 crystals, our DFT code's and VASP's mean charges of an element differed by 0.01 e in the median, and by about 0.3 e at most, in perchlorates, where our DFT code's match a calculation with all the electrons."}, "notes": ["A Bader charge is not an oxidation state: in a salt it's usually smaller, and in an alloy it also counts how the atoms share the space.", "Our own script averages the atoms' charges, and gives any maximum of the density on a bond between two like atoms of a non-metal or metalloid to those atoms.", "Electrons between the atoms, as in an electride, count as an atom's unless the density has a maximum there.", "The values leave out spin–orbit coupling.", "The remaining notes are on the crystal's structure and ground state.", "Few compounds of Pa have been made, so a missing competing phase is likelier than usual.", "A partly filled 5f shell has several states in r²SCAN, and a calculation can end in one that is up to 0.1 eV per atom above the lowest, with another gap and another ranking of the magnetic orders.", "r²SCAN puts the filled 5f levels of protactinium too high and the empty ones too low, which can close a gap.", "r²SCAN can give a metal moments that are too large, or that the real one lacks, and can choose the wrong order."], "caution": "The crystal's structure or ground state is in some doubt; see the notes after the results.", "structure": {"cell": {"a": 6.509, "b": 3.82, "c": 7.091, "beta": 107.96}, "sites": [["Na", "1a", 0, 0, 0], ["Na", "1e", 0.5, 0.5, 0], ["Pa", "1f", 0, 0.5, 0.5], ["Ti", "1g", 0.5, 0, 0.5], ["S", "2m", 0.2572, 0, 0.7327], ["S", "2n", 0.2735, 0.5, 0.2813]], "relaxed_in": "r²SCAN", "starting_structure": "a calculated one from the Alexandria database"}, "values": {"mean_charges_e": {"Na": 0.86, "Pa": 2.12, "Ti": 1.54, "S": -1.34}, "mean_basin_volumes_Å3": {"Na": 9.1, "Pa": 19.7, "Ti": 11.4, "S": 29.6}}, "ground_state": {"method": "r²SCAN", "program": "our DFT code", "energy_above_hull_meV_per_atom": 46, "magnetic_order": "antiferromagnetic", "kind_of_order_is_decided_in_this_method": false}, "notes_on_the_results": {"notes": ["The remaining notes are on the crystal's structure and ground state.", "The ground state's moments on protactinium are the spins alone, without the orbital moments that spin–orbit coupling brings. The real moments on protactinium, and their order, may be quite different, or they may vanish.", "The magnetic order is undecided, since the lowest states are too close to rank with confidence.", "The ground state's bands, in r²SCAN, touch or overlap only slightly, and that functional can close a real gap."]}, "run_times": {"this_property": ["Our DFT code, r²SCAN single point with Bader charges (16 atoms, 264 k-points, spin-polarised): 81 s on 16 vCPUs (Intel Xeon)."]}}